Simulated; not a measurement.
{"formula": "CuV3O8", "space_group": "P-1", "property": "refractive index and optical absorption", "method": {"name": "r²SCAN by independent particles, moved to HSE06's gap, without excitons, local fields, phonons or spin–orbit coupling", "program": "dft", "known_error": "We have no test on magnets, and in our tests on 54 other crystals with direct gaps over 1.2 eV, it missed the refractive index measured below the gap by 3% on average."}, "notes": ["HSE06 can hold up moments and open a false gap in a compound that is really a metal, as many with one d electron or a mixed valence are.", "The onsets share the error of HSE06's gap. In our tests on 44 magnetic insulators of 3d metals, HSE06 missed the measured gap, mostly an edge of absorption, by 0.7 eV on average, and was usually too wide.", "Coordinates of k are in the reciprocal axes of the conventional cell.", "The remaining notes are on the crystal's structure and ground state.", "r²SCAN binds monovalent Cu in oxides too weakly against divalent Cu and the metal, by about 0.1 eV for each Cu atom in our test against measurement. So it makes Cu₂O unstable against CuO and Cu, though the real one is stable.", "r²SCAN can choose the wrong magnetic order, or give one to a crystal that really has none."], "caution": "Some of these results are doubtful; see the notes after them.", "structure": {"cell": {"a": 4.88, "b": 5.185, "c": 6.545, "alpha": 82.53, "beta": 88.49, "gamma": 66.71}, "sites": [["Cu", "1a", 0, 0, 0], ["V", "1b", 0, 0, 0.5], ["V", "2i", 0.3659, 0.3227, 0.7257], ["O", "2i", 0.2162, 0.2367, 0.939], ["O", "2i", 0.2323, 0.2128, 0.536], ["O", "2i", 0.2357, 0.8512, 0.2595], ["O", "2i", 0.2532, 0.6918, 0.6779]], "relaxed_in": "r²SCAN", "starting_structure": "a calculated one from the Open Quantum Materials Database"}, "values": {"refractive_index_at_long_wavelengths": 2.3, "electronic_permittivity": 5.27, "refractive_index_at_589_nm": 2.5, "refractive_index_at_589_nm_by_polarisation": {"at 38° from a": 2.37, "at 17° from b": 2.47, "at 24° from c": 2.66}, "birefringence_at_long_wavelengths": 0.201, "birefringence_at_589_nm": 0.299, "abbe_number": null, "onset_of_direct_absorption_at_1_per_μm_eV": 2.59, "onset_above_band_gap_eV": 0.18, "onset_of_direct_absorption_at_10_per_μm_eV": 2.66, "direct_absorption_at_589_nm_per_μm": 0, "efficiency_of_an_ideal_solar_cell_0.5_μm_thick_by_direct_absorption_percent": 8.7}, "ground_state": {"method": "r²SCAN", "program": "dft", "energy_above_hull_meV_per_atom": 27, "magnetic_order": "ferrimagnetic"}, "notes_on_the_results": {"notes": ["Every transition is moved up by 1.99 eV, which makes the least direct gap 2.58 eV, as in HSE06. The band gap in HSE06 is 2.40 eV, and without phonons nothing is absorbed between the two.", "The transition across r²SCAN's least direct gap, at the zone-boundary point k = (0.5, 0, −0.5), is forbidden or nearly so: its Kane energy 2|p|²/m is under 0.01 eV. No transition at that point up to 3.0 eV higher has a mean Kane energy of 1 eV. But absorption is strong just above that gap, so the transition across the least direct gap doesn't describe the edge.", "The polarisations' onsets lie close together: their spread, from where one reaches 1 per μm to where all do, is 0.03 eV.", "Up to 10 eV, the mean ε₂, smoothed, has peaks of 5.4 at 2.8 eV, 5.8 at 5.3 eV, 6.1 at 6.6 eV and 4.6 at 9.7 eV.", "The mean index rises by 0.4562 from 656 to 486 nm, for an Abbe number of 3.3, which doesn't count, since the crystal absorbs at or near those wavelengths.", "Sunlight (AM1.5G) offers 7.5 mA/cm² above the band gap of 2.40 eV, of which a film 500 nm thick on a mirror, with no reflection at its front, absorbs 4.5. With only the radiative loss of a perfect absorber with that gap, a film's efficiency would be 8.7%. That is as uncertain as the absorption near the edge.", "The shift exceeds the gap that it corrects, so the strength of the absorption near the edge is uncertain. Where that absorption is strong, the index is uncertain too, even at long wavelengths. In a magnet one shift for all transitions is crude, and those within an ion's own shell, which colour many such crystals, are missing.", "The remaining notes are on the crystal's structure and ground state.", "The crystal's relaxation began in space group C2/m with 12 atoms in the primitive cell, and didn't keep that symmetry.", "Without a U, the gap in r²SCAN of a compound with moments on an open d shell can be several times too narrow."]}, "run_times": {"this_property": ["HSE06 single point with band energies (12 atoms, 48 k-points, bands at 6 k-points, spin-polarised): 2.1 min on 16 vCPUs (AMD EPYC).", "r²SCAN single point with independent-particle optics, 2 runs (12 atoms, 252 k-points, spin-polarised): 22 s (1 k-point for the optics, 31 empty bands) and 2.4 min (50 empty bands) on 16 vCPUs (AMD EPYC).", "Together these used 78 vCPU-minutes."]}}